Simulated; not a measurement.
{"material": "Fm-3m HoAs(100) on P4/nmm CuMnAs(001)", "family": "joints between two conductors", "design": {"substrate": "CuMnAs", "film": "HoAs", "fit": 1}, "method": "One abrupt interface between two stoichiometric slabs in vacuum, at 0 K, with the film strained to the substrate. Indices are on the axes of each space group's standard setting. Each crystal was relaxed beforehand in r²SCAN+rVV10 in VASP. The learned potential PET-MAD ranked its faces and endings, and with D3 chose the arrangement, and but for magnetic metals and some other magnets set the film's thinning and inner displacements and each slab's far face, which DFT holds as they are. r²SCAN+rVV10 in our DFT code (PAW, 480 eV, dipole correction) relaxed up to 6 Å on each side of the interface, and the same atoms of each slab alone, for up to three pairs of endings. The values are those of the pair with the highest work of separation less the cost of its two cuts, which is the potential's less what the bare slabs gain in DFT.", "check_against_measurements": {"summary": "The works were compared with published values for 30 pairs. The 6 pairs of solid elements, whose values rest on estimated surface energies, were 0.27 J/m² off (root mean square), but the 24 of a metal on a carbide, nitride or boride, mostly measured as liquid drops and then raised by 28% (the median by which the solid metals' calculated surface energies exceed their liquids' measured surface tensions), were 1.3 J/m² too high on average, and their differences hardly beat predicting none (1.15 against 1.26 J/m²). The work functions of 41 faces, nearly all of elements, were 0.31 eV off, and 0.11 eV too low on average. Works between other compounds, and the distance, are unchecked. About a fifth of the library was added after this comparison: most of its magnets, ordered alloys and semimetals, every crystal of over 24 atoms, and those with Pr, Nd or a noble gas.", "properties": {"work of separation": {"bar": "missed, with an error in a change of 1.18 J/m², against a bar of 0.45 and 1.44 for predicting no change", "least_change_taken_as_resolved": "1.45 J/m²"}, "contact potential": {"bar": "missed, with an error in a change of 0.41 eV, against a bar of 0.30 and 0.82 for predicting no change", "least_change_taken_as_resolved": "0.45 eV"}}}, "known_limit": "Where our DFT code holds a lanthanide's 4f shell in the core, it uses pslibrary's PAW files with an added f projector. That projector was set by agreement with VASP, so a repeat in VASP isn't wholly independent.", "warnings": ["r²SCAN often makes a magnetic metal's moments too large, as it may CuMnAs's.", "The 4f electrons of Ho are held in the core, as for a trivalent atom, by pslibrary's PAW files with an added f projector that was set by agreement with VASP.", "Nothing tests how far the two crystals would react in time, or whether this interface could be grown. Other faces, endings or oxygen contents can give very different values."], "caution": "Some of these results are doubtful; see the notes after them.", "substrate": {"formula": "CuMnAs", "space_group": "P4/nmm", "lattice_lengths_A": [3.777, 3.777, 6.269], "face": "(001)", "cells_in_the_ending": 1, "outer_planes_before_relaxing": "Cu₂, As at 1.7 Å, Mn at 2.1 Å", "on_the_relaxed_bare_face": "each element's outermost atom lies at a depth of 0.0 Å for Cu, 1.5 Å for As and 1.9 Å for Mn", "space_group_note": "The group is that without the spins. The cell was relaxed in a magnetic order of lower symmetry.", "bare_work_function_eV": 4.68}, "film": {"formula": "HoAs", "space_group": "Fm-3m", "lattice_lengths_A": [5.763, 5.763, 5.763], "face": "(100)", "cells_in_the_ending": 1, "outer_planes_before_relaxing": "HoAs, HoAs at 2.9 Å", "on_the_relaxed_bare_face": "each element's outermost atom lies at a depth of 0.0 Å for As and 0.2 Å for Ho", "note": "The lattice lengths are the unstrained crystal's, and the bare levels the strained film's.", "bare_work_function_eV": 4.1}, "fit": "4 cells of HoAs(100) on 5 of CuMnAs(001), with [01-1] along [120], in 71.3 Å² and 92 atoms; the film is strained by +3.6% and +3.6% in the plane and −0.9% along its normal", "values": {"work_of_separation_J_per_m2": 2.14, "shortest_distance_across_A": 2.47, "contact_potential_eV": -0.58}, "standard_errors": {"contact_potential_eV": 0.06}, "definitions": {"work_of_separation_J_per_m2": "The energy to part the interface into two relaxed slabs, with the film still strained.", "shortest_distance_across_A": "The shortest distance between an atom of the substrate and one of the film.", "contact_potential_eV": "The film's work function less the substrate's, on the bare faces that join.", "standard_errors": "Rough allowances for tied endings, a field in a slab, charge in r²SCAN's bands or a semimetal's gap on the k-mesh. They aren't statistical, and leave out the method's own error."}, "search": ["the learned potential PET-MAD, with D3's dispersion, relaxed 32 placings of 2 pairs of endings, and has a work of separation of 2.01 J/m² for this one", "CuMnAs ends, before relaxing and in one cell of its face, in Cu₂, As at 1.7 Å, Mn at 2.1 Å", "HoAs ends, before relaxing and in one cell of its face, in HoAs, HoAs at 2.9 Å", "the potential has no spin, and was given Ti in place of Mn and Y in place of Ho", "in the search, magnetic CuMnAs kept its bulk's structure throughout"], "other_endings": ["in the same DFT with CuMnAs ending in As, Mn at 0.5 Å, Mn at 2.5 Å, As at 3.0 Å, which ranks 1.33 J/m² behind: contact potential −1.23 eV and work of separation 0.87 J/m², with a bare work function of 5.32 eV for CuMnAs and Ho–As nearest across (its joined cell's furthest atom, of Mn, moved 0.31 Å)"], "bonding": "shortest distance across 2.47 Å (As–Cu, the film's atom first); contacts within 1.17 times their covalent radii and 0.7 Å of both atoms' shortest: As–Cu 11.2 per nm² at 2.47–2.50 Å, Ho–Cu 14.0 per nm² at 2.72–3.01 Å", "magnetism": ["bulk CuMnAs is antiferromagnetic, with 4.0 µB on Mn, which came lowest from 8 collinear starts in VASP's r²SCAN before it was relaxed, by 18 meV for each magnetic atom; longer and non-collinear orders weren't tried, and the real crystal's may differ", "in our DFT code's spheres, which differ from VASP's, its magnetic atoms nearest the interface have 3.9 µB on Mn, against 3.9 µB on Mn at the bare face; inside the slab they have 3.9 to 4.0 µB on Mn", "CuMnAs's cells are counted as magnetic ones, and its slab's moments needn't cancel", "with spins started as in the bulk, the joined cell has 1.0 µB, and its parts 1.3"], "moments_of_the_structures_atoms_bohr_magnetons": [-0.08, 4.0, -3.89, 0.03, 0.01, 0.01, 0.01, 3.92, -3.89, -0.0, -0.0, -0.01, -0.08, 4.0, -3.89, 0.03, 0.01, 0.01, 0.01, 3.92, -3.89, -0.0, -0.01, 0.01, -0.08, 3.99, -3.89, 0.03, 0.01, 0.01, 0.01, 4.04, -3.89, -0.0, -0.0, -0.0, -0.08, 4.0, -3.89, 0.03, 0.01, 0.01, 0.01, 3.92, -3.89, -0.0, 0.01, -0.0, -0.08, 4.0, -3.89, 0.03, 0.01, 0.01, 0.01, 3.92, -3.9, -0.0, 0.01, 0.01, -0.0, 0.0, -0.0, 0.0, 0.01, 0.0, -0.0, 0.01, -0.0, 0.0, 0.0, 0.0, 0.01, 0.0, 0.03, 0.01, -0.0, 0.0, 0.0, 0.0, 0.01, 0.0, 0.03, 0.01, -0.0, 0.0, 0.0, 0.0, 0.01, 0.0, 0.02, 0.01], "structure": {"cell_A": [[3.777, 7.554, 0.0], [-7.554, 3.777, 0.0], [0.0, 0.0, 35.84]], "symbols": "As Mn Mn As Cu Cu As Mn Mn As Cu Cu As Mn Mn As Cu Cu As Mn Mn As Cu Cu As Mn Mn As Cu Cu As Mn Mn As Cu Cu As Mn Mn As Cu Cu As Mn Mn As Cu Cu As Mn Mn As Cu Cu As Mn Mn As Cu Cu Ho As Ho As Ho As Ho As Ho As Ho As Ho As Ho As Ho As Ho As Ho As Ho As Ho As Ho As Ho As Ho As", "substrate_atoms": 60, "positions_from_the_learned_potential_A": [[-3.78, 3.78, 6.97], [-1.89, 5.67, 7.44], [-3.78, 3.78, 9.45], [-1.89, 5.67, 9.92], [-3.78, 5.67, 11.58], [-1.89, 3.78, 11.58], [-3.78, 3.78, 13.23], [-1.89, 5.67, 13.71], [-3.78, 3.78, 15.72], [-1.89, 5.67, 16.19], [-3.78, 5.67, 17.85], [-1.89, 3.78, 17.85], [-3.78, 7.55, 6.97], [-1.89, 9.44, 7.44], [-3.78, 7.55, 9.45], [-1.89, 9.44, 9.92], [-3.78, 9.44, 11.58], [-1.89, 7.55, 11.58], [-3.78, 7.55, 13.23], [-1.89, 9.44, 13.71], [-3.78, 7.55, 15.72], [-1.89, 9.44, 16.19], [-3.78, 9.44, 17.85], [-1.89, 7.55, 17.85], [0.0, 0.0, 6.97], [-5.67, 5.67, 7.44], [0.0, 0.0, 9.45], [-5.67, 5.67, 9.92], [-0.0, 1.89, 11.58], [-5.67, 3.78, 11.58], [0.0, 0.0, 13.23], [-5.67, 5.67, 13.71], [0.0, 0.0, 15.72], [-5.67, 5.67, 16.19], [-0.0, 1.89, 17.85], [-5.67, 3.78, 17.85], [-0.0, 3.78, 6.97], [1.89, 5.67, 7.44], [-0.0, 3.78, 9.45], [1.89, 5.67, 9.92], [-0.0, 5.67, 11.58], [-5.67, 7.55, 11.58], [-0.0, 3.78, 13.23], [1.89, 5.67, 13.71], [-0.0, 3.78, 15.72], [1.89, 5.67, 16.19], [-0.0, 5.67, 17.85], [-5.67, 7.55, 17.85], [-0.0, 7.55, 6.97], [-1.89, 1.89, 7.44], [-0.0, 7.55, 9.45], [-1.89, 1.89, 9.92], [-0.0, 9.44, 11.58], [1.89, 7.55, 11.58], [-0.0, 7.55, 13.23], [-1.89, 1.89, 13.71], [-0.0, 7.55, 15.72], [-1.89, 1.89, 16.19], [-0.0, 9.44, 17.85], [1.89, 7.55, 17.85], [-2.83, 6.6, 28.74], [-5.66, 5.66, 28.87], [-5.66, 5.66, 25.97], [-2.83, 6.6, 25.94], [-2.83, 6.6, 23.06], [-5.66, 5.66, 23.06], [-5.67, 5.66, 20.24], [-2.82, 6.59, 20.04], [-4.72, 2.83, 28.74], [-3.77, 9.43, 28.87], [-3.77, 9.43, 25.97], [-4.72, 2.82, 25.94], [-4.72, 2.83, 23.06], [-3.77, 9.44, 23.14], [-3.78, 9.44, 20.4], [-4.74, 2.82, 20.04], [0.95, 4.71, 28.74], [-1.88, 3.77, 28.87], [-1.88, 3.77, 25.97], [0.95, 4.71, 25.94], [0.95, 4.72, 23.06], [-1.89, 3.78, 23.14], [-1.88, 3.77, 20.4], [0.96, 4.73, 20.04], [-0.94, 0.94, 28.74], [0.0, 7.55, 28.87], [0.01, 7.55, 25.97], [-0.94, 0.94, 25.94], [-0.94, 0.94, 23.06], [0.0, 7.55, 23.08], [-0.0, 7.55, 20.26], [-0.96, 0.95, 20.04]], "relaxed_positions_A": [[-3.78, 3.78, 6.97], [-1.89, 5.67, 7.44], [-3.78, 3.78, 9.45], [-1.89, 5.67, 9.92], [-3.78, 5.67, 11.58], [-1.89, 3.78, 11.58], [-3.79, 3.79, 13.25], [-1.89, 5.66, 13.7], [-3.82, 3.81, 15.74], [-1.89, 5.75, 16.17], [-3.67, 5.62, 17.93], [-1.89, 3.78, 17.44], [-3.78, 7.55, 6.97], [-1.89, 9.44, 7.44], [-3.78, 7.55, 9.45], [-1.89, 9.44, 9.92], [-3.78, 9.44, 11.58], [-1.89, 7.55, 11.58], [-3.79, 7.54, 13.25], [-1.89, 9.44, 13.7], [-3.81, 7.51, 15.74], [-1.8, 9.44, 16.17], [-3.78, 9.44, 17.44], [-1.93, 7.61, 17.92], [0.0, 0.0, 6.97], [-5.67, 5.67, 7.44], [0.0, 0.0, 9.45], [-5.67, 5.67, 9.92], [0.0, 1.89, 11.58], [-5.67, 3.78, 11.58], [0.01, 0.01, 13.25], [-5.67, 5.66, 13.83], [0.04, 0.05, 15.74], [-5.67, 5.66, 16.45], [-0.11, 1.93, 17.93], [-5.71, 3.67, 17.93], [0.0, 3.78, 6.97], [1.89, 5.67, 7.44], [0.0, 3.78, 9.45], [1.89, 5.67, 9.92], [0.0, 5.67, 11.58], [-5.67, 7.55, 11.58], [0.01, 3.77, 13.25], [1.89, 5.66, 13.7], [0.05, 3.74, 15.74], [1.8, 5.66, 16.17], [-0.06, 5.62, 17.92], [-5.62, 7.66, 17.93], [0.0, 7.55, 6.97], [-1.89, 1.89, 7.44], [0.0, 7.55, 9.45], [-1.89, 1.89, 9.92], [0.0, 9.44, 11.58], [1.89, 7.55, 11.58], [0.0, 7.55, 13.27], [-1.89, 1.89, 13.7], [0.0, 7.55, 15.85], [-1.89, 1.8, 16.17], [0.06, 9.48, 17.92], [1.93, 7.5, 17.92], [-2.83, 6.61, 28.58], [-5.66, 5.66, 28.72], [-5.66, 5.66, 25.81], [-2.83, 6.61, 25.78], [-2.84, 6.61, 22.95], [-5.66, 5.66, 22.95], [-5.66, 5.66, 20.17], [-2.81, 6.6, 20.03], [-4.72, 2.83, 28.58], [-3.78, 9.44, 28.72], [-3.77, 9.44, 25.81], [-4.72, 2.83, 25.78], [-4.72, 2.84, 22.95], [-3.78, 9.44, 22.96], [-3.78, 9.44, 20.17], [-4.73, 2.81, 20.03], [0.94, 4.72, 28.58], [-1.89, 3.78, 28.72], [-1.89, 3.77, 25.81], [0.94, 4.72, 25.78], [0.94, 4.71, 22.95], [-1.89, 3.78, 22.96], [-1.89, 3.78, 20.17], [0.95, 4.74, 20.03], [-0.95, 0.94, 28.58], [0.0, 7.55, 28.72], [0.0, 7.55, 25.81], [-0.94, 0.94, 25.78], [-0.94, 0.94, 22.95], [0.0, 7.55, 22.98], [0.0, 7.55, 20.23], [-0.96, 0.95, 20.03]], "largest_force_eV_per_A": 0.048}, "notes_on_the_results": {"warnings": ["HoAs has few states at its Fermi level, which its faces, strain or doping can therefore move, and it's calculated without spin–orbit coupling. On this k-mesh its slab shows a gap of 0.13 eV, within which that level is unsure, and the standard errors allow half of it."]}, "run_times": ["structure search with the learned potential PET-MAD and D3 (92 atoms): 102 s on 16 vCPUs (AMD EPYC).", "r²SCAN+rVV10 relaxation of a slab in our DFT code, 5 runs (32 to 92 atoms): 30 to 912 s each on 16 vCPUs (AMD EPYC).", "r²SCAN+rVV10 single point of a slab in our DFT code, 2 runs (92 atoms): 396 to 486 s each on 60 vCPUs (AMD EPYC, Intel Xeon).", "r²SCAN+rVV10 single point of a slab in our DFT code, 3 runs (32 to 60 atoms): 24 to 122 s each on 16 vCPUs (AMD EPYC)."]}